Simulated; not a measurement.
{"film": "Rh", "face": "Rh(100)", "precursor": "Rh(CH2CHCH2)3", "co_reactants": ["NH3"], "about": "A calculated cycle of thermal atomic layer deposition (ALD), in growth on one face of the film itself, so it says nothing of nucleation on another material. Its values are calculated, and use a measurement only where they say so. The precursor and the process may never have been tried, and volatility wasn't calculated. * marks an adsorbed species, (g) a gas and (s) a solid. Formulas show which atoms are joined, and no multiple bonds.", "caveat": "In rev-vdW-DF2's tests of this slab with Cl, CO and an adatom, a finer k-mesh than the energies' moved an energy of adsorption by up to 0.01 eV (0.6%), a wider cell (where the site was the same) by 0.007 eV (0.4%), and more held layers by 0.02 eV (1.1%), where the percentages are of those energies' mean size.", "series": ["Thermal ALD on Rh(100) with NH3, in which the metal's precursor changes", "Thermal ALD on Rh(100) from Rh(CH2CHCH2)3, in which the co-reactant changes", "Thermal ALD from Rh(CH2CHCH2)3 and NH3, in which the film or its face changes"], "conditions": "Rh(CH2CHCH2)3 at 10 Pa for 2 s, then NH3 at 100 Pa for 10 s, each followed by 5 s in vacuum.", "method": {"slab": "The slab was cut from the crystal at rev-vdW-DF2's lattice (a = 3.811 Å), and is 7.6 Å thick, with its lowest 60% of atoms held. In rev-vdW-DF2 its surface energy is 14% above that of the lowest face that was tried, (111).", "dft": "Plane-wave PAW DFT in our DFT code. Each adsorbed fragment and each step was calculated alone on a slab about 11 to 14 Å wide. Learned potentials proposed poses and paths, and rev-vdW-DF2 gave the structures and the adsorbates' harmonic vibrations. r²SCAN+rVV10, optB88-vdW and RPBE are single points on those. optB88-vdW is close kin to rev-vdW-DF2, so their agreement shows little. RPBE has no dispersion, and can leave a molecule unbound on those structures, which acts as a false barrier to its landing, so its kinetics means little for bulky precursors.", "network": "The steps were listed by rule: the loss of each ligand, the scissions of small fragments, chosen transfers of H and of ligands, and the ways to volatile products. A step outside that list may be faster. A metal complex or silane that any of our cycles doses is taken only in the pose in which it lands, even where a step makes it on the face. Some have a form that is lower by 0.2 to about 2 eV, so such a step can be far too slow. A larger ligand breaks down only by the one or two routes that a rough search with the learned potential PET-MAD found easiest, and takes H in one order. That choice matters: for one Ru precursor, adding other cycles' carbon fragments cut the growth 7 to 600 times, and the precursor's own deposition thousands of times.", "rates": "Harmonic transition-state theory, on the adsorbates' own modes less a saddle's lowest, with those under 50 cm⁻¹ raised to that, and ideal gases with their full entropy. There's no tunnelling, and equivalent paths count once. Diffusion and a molecule's landing in its adsorbed state are assumed to have no barrier. An atom joins or leaves a solid, with no barrier, as a bare adatom. On a flat face a lone one usually lies well above the solid, so the last ligand may leave more easily at a real step or island. A metal atom can also do so with one of the face's O, as at a kink, and in a further run with one halogen. Either can give etching, which may or may not be real. Where DFT's layers of a compound film's own elements, or of Al or Zn, gather into islands, atoms also pass straight between those and the solids, which can speed etching as well as growth, though a step's values are a lone adatom's. Other atoms first have to leave theirs.", "simulation": "Our own mean-field rate equations, with 15 sites a nm² and nothing fitted to measurements, ran from the clean face for up to 100 cycles. Residues can go on building up for thousands, so even a growth that isn't marked as still changing may later fall, or stop. By-products never return, one with a metal, Si or B but no C or H leaves no faster than its vapour pressure in that functional allows (where it isn't also a reactant, and the calculated solids and 100 Pa of O2 can make it up; RPBE's is often many powers of ten above the others', and can give false etching), and the face keeps its structure. In a cycle, residues stay on top and block the face, and a solid that their chemical potentials favour is only noted. The precursor was also run by itself, on the steps that all its cycles on this face share, and once more with its metal's carbides, nitrides, oxides and phosphides free to grow and one atomic layer of the film within reach. Any carbon of its own can also become graphite, with no barrier, in a third such run, and in no other. In those three its own O, and its N except on a nitride, are crowded as its other fragments are. No other solid has a surface of its own, so the model can miss the growth of an oxide that ends a real window. The cycles ended sooner only where they repeated exactly, or were very slow to integrate. Any others are marked as still changing if their deposit varied by over 5% plus 0.005 atoms a nm² in the last 30, unless they swing. A swing's mean can depend on the time steps. Bare foreign adatoms that are under 1e-20 a site name no solid, unless the face also holds islands of them, or bare carbon chains.", "crowding": "A fragment's binding weakens as in DFT's layers of it, or of one with the same two or more atoms other than H, and steeply beyond the densest, which a small cell can make too sharp for a large ligand. Any other, and NH3, is raised by the layer's spreading pressure times its van der Waals footprint, and if it's volatile by at most its binding. Any attraction in DFT's layers is left out, unless single atoms gather into islands. A gas with a calculated vapour pressure counts as volatile above 1e-4 Pa, a sharp switch that can itself start or stop the growth. Only this cycle's own layers lend their curves, so another cycle on this face may crowd the same fragment differently. A molecule that may lie on top of the layer takes almost no room, so one that evaporates slowly can pile up past a layer. A metal complex's saddle is raised as its reactants are, and any other by the mean of its two sides. There are no hydrogen bonds between unlike species, so NH3 and H2O are hindered too much. In 5678 of our rev-vdW-DF2 calculations of a fragment or a saddle in a layer of another, made after this rule was chosen, the mean rise was 0.52 eV, and 0.80 eV by this rule, whose mean error was 0.50 eV (77% of the rises' mean size). 40% of those layers were of O, CO, Cl or F, and 75% on pure metals. A full layer can jam, since a step's products need their whole size in it, which can give a false lack of growth. Growth can be very sensitive to those sizes: making one residue 7% smaller cut one cycle's a hundredfold, and giving fragments that differ only in H their own sizes, in place of one, moved some onsets by over 200 K, in several functionals alike. The model also assumes that H crowds only H, that bare metal atoms crowd only each other, that a co-reactant's own O, N, halogen, Si, B, Al or Zn species crowd only each other (but for O beside a halide or oxide precursor), and that all the rest crowd each other. In DFT's layers those groups do crowd each other. The assumption stands in for a real layer's defects and for reactions on top of it, so the groups' amounts can add up to more than a real face holds. One further run has a single group. Where a layer was calculated in two cells, and its lone fragment binds more strongly in the wider one than in the narrower, that gain is left out, as is any smaller repulsion."}, "checks_against_measurements": ["This model missed our pass mark against published processes (70% of each outcome right, and temperatures within 50 K, better than guessing their median and 75% in order). So did an earlier version, whose cases guided its changes. It ran at its own doses, on flat faces, and is fitted to no case, but wasn't built blind to any. Growth counted, self-limited or not, at any temperature that the paper tried, unless one foreign solid stayed favoured. The figures are rev-vdW-DF2's. Its new cases are too few for a pass. Of 6 processes that grew the metal, it grew it in 3, but all of those are just old cases with one more dose. In 6 that grew an oxide or a nitride, it grew no metal, but nothing else either. For 7 precursors, its temperatures of decomposition were a mean 219 K from the published ones (42% of the absolute temperature; +162 K with its sign), or 120 K (23%; +40 K) if their carbon can become graphite, against 85 K for guessing their median. Many of the published ones are only upper bounds, and one is disputed. On the old cases, which are no test of the changes, it grew the metal in 19 of the 24 that did (RPBE in 4, and rev-vdW-DF2 in 2 if every adsorbate crowds every other), and wrongly in 3 of the 11 that didn't. It was off by 78 K (16%; +58 K) in 18 lowest reported temperatures of growth, against 47 K for guessing, and by 267 K (50%; +255 K) in 8 of decomposition, or 126 K (24%; +37 K) with graphite, against 86 K. Temperatures outside 50 to 650 °C count as those ends, and without graphite 9 of the 15 precursors didn't decompose below 650 °C. Most of the processes that grew the metal burn the ligands of Ru, Rh or Ir, and none confirms the model's growth from a chloride, or of a silicide or an aluminide.", "The model also missed our pass mark on published processes for Co, Cu, Ni, Pt, W and four nitrides, with no silicide or aluminide among them. They were listed beforehand, but the model was then changed after runs on closely related cycles, and a few weren't calculated. In rev-vdW-DF2 it grew the metal in 13 of 15 that did (7 if every adsorbate crowds every other, and 4 in RPBE), though two of those were only a Cu precursor's own decomposition. The count stayed at 13 until more of nitrogen's steps were added, which made it 14, but that came after these results had been seen, so the gain is no test. It grew the metal in just 2 of 12 more that had been set aside as poorer tests. It grew a conducting nitride in 2 of 10 that did, and only from 450 °C. Of 28 that gave an oxide, another nitride or nothing, it wrongly grew the conductor in 11 (4 with that crowding), and nothing in 14. With O₂ or O₃ as the only co-reactant, all 12 processes of Co, Cu, Ni and W really gave oxides, but it gave the metal in 7. It was off by a mean 122 K (23% of the absolute temperature; +89 K with its sign) in 11 lowest reported temperatures of growth, most of all on the nitrides, against 79 K for guessing their median. In 11 temperatures of decomposition, many only bounds and none on Cu or Ni, it was off by 264 K (51%; +264 K), or 135 K (26%; +84 K) with graphite, against 66 K. Those figures count as 650 °C the 2 that didn't grow below that, and the 7 that didn't decompose (1 with graphite).", "Against the tabulated enthalpies of 26 whole reactions of 12 precursors (halides, carbonyls and RuO₄), for each molecule of precursor, the mean absolute error was 1.57 eV (47% of the mean size) in rev-vdW-DF2, 1.59 (47%) in r²SCAN+rVV10, 1.94 (57%) in optB88-vdW and 1.76 (52%) in RPBE. Every one was too far uphill in every method, so the methods' spread doesn't show this error. VASP repeated three of them in all but RPBE, and was a further 0.05 to 0.36 eV uphill (2% to 13% of the error). In rev-vdW-DF2, 93 differences between them of over 0.3 eV (5.1 on average) were 15% off, and 95% had the right sign. So rev-vdW-DF2 missed our pass mark (0.5 eV and 15%). For 3 that burn two precursors' ligands, the mean absolute error was 5.53 eV (8.9% of the mean size) in rev-vdW-DF2, 4.46 (7.1%) in r²SCAN+rVV10, 5.67 (9.1%) in optB88-vdW and 4.88 (7.8%) in RPBE. So rev-vdW-DF2 missed our pass mark (the same).", "Against 15 barriers of small molecules on Ru, Rh, Ir and NiAl, derived from measurements (three are those of functionals that match molecular beams, one of them RPBE), the mean absolute error was 0.41 eV (46% of the mean size) in rev-vdW-DF2, 0.50 (55%) in r²SCAN+rVV10, 0.35 (39%) in optB88-vdW and 0.16 (18%) in RPBE. On average rev-vdW-DF2 put the 7 from the gas 0.56 eV (77%) too low, the 5 splittings on the surface 0.29 eV (31%) too low and the 3 recombinations 0.28 eV (22%) too high. In rev-vdW-DF2, 29 differences between them of over 0.2 eV (0.87 on average) were 58% off, and 86% had the right sign. So rev-vdW-DF2 missed our pass mark (0.2 eV and 25%, with differences under 50% off and 85% right in sign). RPBE met it. Trends between faces are barely tested. No measured case had a halogen, a precursor or a large ligand, or was on Mo or a silicide.", "Against 9 binding energies of H, O and small molecules on Ru, Rh and Ir, derived from measurements, the mean absolute error was 0.33 eV (29% of the mean size) in rev-vdW-DF2, 0.49 (43%) in r²SCAN+rVV10, 0.33 (29%) in optB88-vdW and 0.29 (25%) in RPBE. In rev-vdW-DF2, all of them were too strong. RPBE's error is mostly that of NH₃ and two alkanes, which it binds too weakly or not at all. In rev-vdW-DF2, 7 differences between them of over 0.2 eV (0.61 on average) were 25% off, and 100% had the right sign. So rev-vdW-DF2 missed our pass mark (0.2 eV and 25%, with differences under 50% off and 85% right in sign). Trends between faces are barely tested. No measured case had a halogen, a precursor or a large ligand, or was on Mo or a compound."], "this_network": {"fragments": 44, "steps": {"with a saddle": 67, "with no saddle on their lowest proposed path": 1}, "layers": 12}, "how_steps_are_given": "Each functional's list is the reaction energy and the barrier (electronic, in eV), and log10 of the rate constant per second at 200, 300 and 400 °C. All are for the bare face, and count from reactants that lie apart, so crowding changes them. A rate is the constant times each reactant's coverage, and a landing's is for one site at its dose's pressure. The bonds and the prefactor are rev-vdW-DF2's, and the prefactor goes with the electronic barrier at 300 °C. The lists of fastest steps rank only scissions, chosen transfers and desorption, and not additions or most other reverse steps, which may be faster.", "cycle": {"simulation": "rev-vdW-DF2's at 450 °C", "outcome": "self-limited growth, with solid C favoured", "its last cycle's balance for each Rh atom, to two figures, without traces but with side reactions, which an endless supply of gas can make huge": "Rh(CH2CHCH2)3(g) + 6100 NH3(g) → Rh(s) + 9 HCN(g) + 9200 H2(g) + 3100 N2(g)", "route": "One closed route along that cycle's net flows, for one unit of Rh. Others run beside it, so its net reaction needn't be the balance.", "net": {"reaction": "Rh(CH2CHCH2)3(g) + 9 NH3(g) → Rh(s) + 9 HCN(g) + 33/2 H2(g)", "electronic energy, and free energy at 200, 300 and 400 °C with each gas at 1 bar, in eV": {"rev-vdW-DF2": [18.46, 5.01, 2.97, 0.9], "r²SCAN+rVV10": [20.78, 7.33, 5.29, 3.22], "optB88-vdW": [17.51, 4.06, 2.02, -0.05], "RPBE": [17.31, 3.86, 1.82, -0.25]}, "agreement": "The functionals agree on the sign at 300 °C, where they differ by up to 3.47 eV, or 115% of its mean size.", "by_other_methods": {"about": "Enthalpy at 298 K, partly from measurement. The gases and the solid's free atoms are in each method, in Gaussians, with rev-vdW-DF2's vibrations. The atoms condense by their elements' measured enthalpies of sublimation (CRC Handbook, 2000), and a compound forms from its elements in rev-vdW-DF2. It has no spin–orbit coupling, whose lowering of a heavy atom would put deposition further downhill. No rate or simulation uses it. Against the tabulated enthalpies of 12 reductions of gaseous halides and oxides by H₂, the mean absolute error was 0.46 eV (20% of the mean size) in ωB97M-V, 0.55 (23%) in ωB97M(2) and 0.35 (15%) in CCSD(T). So ωB97M-V missed our pass mark (0.5 eV and 15%). On the 26 reactions by which the slabs' methods were checked, the mean absolute error was 0.72 eV (21% of the mean size) in ωB97M-V, 0.85 (25%) in ωB97M(2) and 0.32 (9.4%) in CCSD(T). On the 3 that burn ligands, the mean absolute error was 1.68 eV (2.7% of the mean size) in ωB97M-V, 1.68 (2.7%) in ωB97M(2) and 0.32 (2.1%) in CCSD(T) (on the 1 that gave a value). No scored case had Rh or Ir.", "enthalpy_at_25_°C_eV": {"CCSD(T)": 14.01, "ωB97M-V": 14.8, "ωB97M(2)": 14.71}}}, "doses": [{"dose": "Rh(CH2CHCH2)3", "sum": "Rh(CH2CHCH2)3(g) → Rh(s) + 15/2 H2(g) + 9 C*", "steps": [{"step": "Rh(CH2CHCH2)3(g) → Rh(CH2CHCH2)3*", "rev-vdW-DF2": [-4.21, 0.0, 3.7, 3.7, 3.7], "r²SCAN+rVV10": [-4.93, 0.0, 3.7, 3.7, 3.7], "optB88-vdW": [-4.09, 0.0, 3.7, 3.7, 3.7], "RPBE": [-1.49, 0.0, 3.7, 3.7, 3.7]}, {"step": "Rh(CH2CHCH2)3* → Rh(CH2CHCH2)2(CH2CHCH)* + H*", "rev-vdW-DF2": [-0.49, 0.24, 11.5, 11.8, 12.0], "r²SCAN+rVV10": [-0.62, 0.24, 11.5, 11.8, 12.1], "optB88-vdW": [-0.44, 0.27, 11.2, 11.6, 11.8], "RPBE": [-0.33, 0.27, 11.2, 11.6, 11.8], "bonds_at_the_saddle": "C–H 1.59 Å", "log10_prefactor": 13.9}, {"step": "Rh(CH2CHCH2)2(CH2CHCH)* → Rh(CH2CHCH2)2* + CH2CHCH*", "rev-vdW-DF2": [-0.37, 0.18, 11.3, 11.6, 11.9], "r²SCAN+rVV10": [-0.47, 0.18, 11.3, 11.6, 11.9], "optB88-vdW": [-0.29, 0.17, 11.3, 11.7, 11.9], "RPBE": [-0.46, 0.16, 11.5, 11.8, 12.0], "bonds_at_the_saddle": "Rh–C 2.52 Å", "log10_prefactor": 13.2}, {"step": "Rh(CH2CHCH2)2* → Rh(CH2CHCH2)(CH2CHCH)* + H*", "rev-vdW-DF2": [-0.2, 0.41, 9.6, 10.3, 10.7], "r²SCAN+rVV10": [-0.2, 0.42, 9.5, 10.2, 10.6], "optB88-vdW": [-0.21, 0.43, 9.4, 10.1, 10.6], "RPBE": [-0.09, 0.44, 9.3, 10.0, 10.5], "bonds_at_the_saddle": "C–H 1.61 Å", "log10_prefactor": 13.8}, {"step": "Rh(CH2CHCH2)(CH2CHCH)* → Rh(CH2CHCH2)* + CH2CHCH*", "rev-vdW-DF2": [0.01, 0.22, 10.2, 10.6, 11.0], "r²SCAN+rVV10": [-0.03, 0.24, 10.0, 10.5, 10.9], "optB88-vdW": [0.03, 0.2, 10.4, 10.8, 11.1], "RPBE": [-0.03, 0.09, 11.6, 11.8, 12.0], "bonds_at_the_saddle": "Rh–C 2.51 Å", "log10_prefactor": 12.6}, {"step": "Rh(CH2CHCH2)* → Rh* + CH2CHCH2*", "rev-vdW-DF2": [-0.09, 0.22, 10.6, 11.0, 11.3], "r²SCAN+rVV10": [-0.12, 0.18, 11.0, 11.3, 11.5], "optB88-vdW": [-0.08, 0.24, 10.4, 10.8, 11.1], "RPBE": [-0.03, 0.35, 9.2, 9.8, 10.3], "bonds_at_the_saddle": "Rh–C 3.46 Å", "log10_prefactor": 12.9}, {"step": "CH2CHCH2* → CH2CHCH* + H*", "rev-vdW-DF2": [-0.13, 0.35, 10.2, 10.6, 10.9], "r²SCAN+rVV10": [-0.21, 0.31, 10.6, 10.9, 11.2], "optB88-vdW": [-0.04, 0.44, 9.2, 9.8, 10.2], "RPBE": [0.02, 0.48, 8.7, 9.4, 9.9], "bonds_at_the_saddle": "C–H 1.62 Å", "log10_prefactor": 13.7}, {"step": "CH2CHCH* → CH2CCH* + H*", "times": "3", "rev-vdW-DF2": [-0.34, 0.24, 11.4, 11.7, 11.9], "r²SCAN+rVV10": [-0.38, 0.25, 11.3, 11.6, 11.8], "optB88-vdW": [-0.31, 0.29, 10.9, 11.3, 11.6], "RPBE": [-0.32, 0.26, 11.2, 11.5, 11.8], "bonds_at_the_saddle": "C–H 1.56 Å", "log10_prefactor": 13.8}, {"step": "CH2CCH* → CHCCH* + H*", "times": "3", "rev-vdW-DF2": [0.21, 0.82, 6.1, 7.3, 8.2], "r²SCAN+rVV10": [0.14, 0.79, 6.4, 7.6, 8.5], "optB88-vdW": [0.29, 0.93, 4.9, 6.4, 7.4], "RPBE": [0.32, 0.93, 4.9, 6.4, 7.4], "bonds_at_the_saddle": "C–H 1.43 Å", "log10_prefactor": 14.6}, {"step": "CHCCH* → CHC* + CH*", "times": "3", "rev-vdW-DF2": [-0.73, 0.86, 4.3, 5.8, 6.9], "r²SCAN+rVV10": [-0.85, 0.86, 4.3, 5.8, 6.9], "optB88-vdW": [-0.63, 0.95, 3.4, 5.1, 6.3], "RPBE": [-0.68, 0.93, 3.6, 5.2, 6.4], "bonds_at_the_saddle": "C–C 1.79 Å", "log10_prefactor": 13.4}, {"step": "CHC* → C2* + H*", "times": "3", "rev-vdW-DF2": [0.84, 1.5, -1.5, 1.1, 2.9], "r²SCAN+rVV10": [0.73, 1.49, -1.4, 1.2, 3.0], "optB88-vdW": [0.82, 1.49, -1.4, 1.1, 3.0], "RPBE": [0.9, 1.55, -2.1, 0.6, 2.5], "bonds_at_the_saddle": "C–H 1.63 Å", "log10_prefactor": 14.3}, {"step": "C2* → 2 C*", "times": "3", "rev-vdW-DF2": [-1.88, 0.79, 4.3, 5.7, 6.7], "r²SCAN+rVV10": [-2.01, 0.79, 4.3, 5.7, 6.7], "optB88-vdW": [-1.68, 0.91, 3.0, 4.6, 5.8], "RPBE": [-1.75, 0.85, 3.7, 5.2, 6.3], "bonds_at_the_saddle": "C–C 1.80 Å", "log10_prefactor": 12.7}, {"step": "CH* → C* + H*", "times": "3", "rev-vdW-DF2": [-0.2, 0.64, 7.6, 8.6, 9.3], "r²SCAN+rVV10": [-0.31, 0.61, 8.0, 9.0, 9.6], "optB88-vdW": [-0.14, 0.74, 6.7, 7.8, 8.7], "RPBE": [-0.11, 0.73, 6.7, 7.9, 8.7], "bonds_at_the_saddle": "C–H 1.39 Å", "log10_prefactor": 14.3}, {"step": "2 H* → H2*, with no saddle by assumption", "times": "15/2", "note": "Many starts of H2* fell apart as they relaxed on the learned potential PET-MAD, so the simulation lets it split and rejoin with no saddle, beside any path that has one. DFT didn't test that.", "reaction_energy_eV": {"rev-vdW-DF2": 0.99, "r²SCAN+rVV10": 1.2, "optB88-vdW": 0.89, "RPBE": 0.8}}, {"step": "H2* → H2(g)", "times": "15/2", "rev-vdW-DF2": [0.05, 0.05, 11.3, 11.2, 11.2], "r²SCAN+rVV10": [0.08, 0.08, 11.0, 11.0, 11.0], "optB88-vdW": [0.07, 0.07, 11.1, 11.1, 11.1], "RPBE": [-0.05, 0.0, 12.4, 12.1, 11.9], "log10_prefactor": 11.7}, {"step": "Rh* → Rh(s)", "reaction_energy_eV": {"rev-vdW-DF2": -0.83, "r²SCAN+rVV10": -0.84, "optB88-vdW": -0.76, "RPBE": -0.67}}]}, {"dose": "NH3", "sum": "9 NH3(g) + 9 C* → 9 HCN(g) + 9 H2(g)", "steps": [{"step": "NH3(g) → NH3*", "times": "9", "rev-vdW-DF2": [-1.17, 0.0, 5.3, 5.2, 5.2], "r²SCAN+rVV10": [-1.29, 0.0, 5.3, 5.2, 5.2], "optB88-vdW": [-1.16, 0.0, 5.3, 5.2, 5.2], "RPBE": [-0.64, 0.0, 5.3, 5.2, 5.2]}, {"step": "NH3* → NH2* + H*", "times": "9", "rev-vdW-DF2": [-0.17, 0.98, 3.0, 4.5, 5.6], "r²SCAN+rVV10": [-0.27, 0.96, 3.2, 4.7, 5.8], "optB88-vdW": [-0.14, 1.03, 2.4, 4.1, 5.2], "RPBE": [0.01, 1.15, 1.2, 3.0, 4.3], "bonds_at_the_saddle": "N–H 1.43 Å", "log10_prefactor": 13.1}, {"step": "NH2* → NH* + H*", "times": "9", "rev-vdW-DF2": [-0.17, 1.12, 3.4, 5.1, 6.4], "r²SCAN+rVV10": [-0.25, 1.15, 3.1, 4.9, 6.1], "optB88-vdW": [-0.1, 1.18, 2.8, 4.6, 5.9], "RPBE": [-0.01, 1.22, 2.3, 4.2, 5.6], "bonds_at_the_saddle": "N–H 1.56 Å", "log10_prefactor": 15.0}, {"step": "NH* → H* + N*", "times": "9", "rev-vdW-DF2": [0.2, 1.38, 0.4, 2.7, 4.3], "r²SCAN+rVV10": [0.18, 1.46, -0.4, 2.0, 3.8], "optB88-vdW": [0.23, 1.43, -0.1, 2.3, 4.0], "RPBE": [0.2, 1.39, 0.3, 2.6, 4.3], "bonds_at_the_saddle": "N–H 1.49 Å", "log10_prefactor": 14.9}, {"step": "C* + N* → CN*", "times": "9", "rev-vdW-DF2": [0.56, 2.21, -10.8, -6.7, -3.8], "r²SCAN+rVV10": [0.61, 2.33, -12.1, -7.8, -4.7], "optB88-vdW": [0.42, 2.18, -10.5, -6.5, -3.6], "RPBE": [0.42, 2.14, -10.1, -6.1, -3.3], "bonds_at_the_saddle": "C–N 1.87 Å", "log10_prefactor": 12.7}, {"step": "CN* + H* → HCN*", "times": "9", "rev-vdW-DF2": [0.09, 0.72, 5.1, 6.4, 7.4], "r²SCAN+rVV10": [0.23, 0.79, 4.3, 5.8, 6.9], "optB88-vdW": [0.06, 0.73, 4.9, 6.3, 7.3], "RPBE": [0.06, 0.72, 5.1, 6.4, 7.4], "bonds_at_the_saddle": "C–H 1.50 Å", "log10_prefactor": 12.7}, {"step": "HCN* → HCN(g)", "times": "9", "rev-vdW-DF2": [2.2, 2.2, -6.0, -2.0, 0.8], "r²SCAN+rVV10": [2.47, 2.47, -8.9, -4.4, -1.2], "optB88-vdW": [2.07, 2.07, -4.7, -0.9, 1.7], "RPBE": [1.39, 1.39, 2.6, 5.1, 6.8], "log10_prefactor": 17.3}, {"step": "2 H* → H2*, with no saddle by assumption", "times": "9", "values": "as above"}, {"step": "H2* → H2(g)", "times": "9", "values": "as above"}]}]}, "competing_reactions": {"fastest_steps_of_each_reactant_and_ligand": {"Rh(CH2CHCH2)3*": [{"step": "Rh(CH2CHCH2)3* → Rh(CH2CHCH2)2* + CH2CHCH2*", "rev-vdW-DF2": [-0.74, 0.0, 13.0, 13.1, 13.1], "r²SCAN+rVV10": [-0.87, 0.0, 13.0, 13.1, 13.1], "optB88-vdW": [-0.69, 0.04, 12.6, 12.6, 12.6], "RPBE": [-0.81, 0.1, 11.9, 12.0, 12.1], "bonds_at_the_saddle": "Rh–C 2.43 Å", "log10_prefactor": 13.1}, {"step": "Rh(CH2CHCH2)3* → Rh(CH2CHCH2)2(CH2CHCH)* + H*", "values": "as above"}, {"step": "Rh(CH2CHCH2)3* + H* → Rh(CH2CHCH2)2* + CH3CHCH2*", "note": "Its top is the highest of several saddles.", "rev-vdW-DF2": [-0.32, 1.1, 0.6, 2.7, 4.2], "r²SCAN+rVV10": [-0.33, 1.15, 0.1, 2.3, 3.9], "optB88-vdW": [-0.35, 1.15, 0.1, 2.3, 3.9], "RPBE": [-0.59, 1.08, 0.9, 2.9, 4.4], "bonds_at_the_saddle": "Rh–C 2.22 Å, C–H 1.26 Å", "log10_prefactor": 12.5}, {"step": "Rh(CH2CHCH2)3* → Rh(CH2CHCH2)3(g)", "rev-vdW-DF2": [4.21, 4.21, -27.8, -19.8, -14.2], "r²SCAN+rVV10": [4.93, 4.93, -35.5, -26.1, -19.6], "optB88-vdW": [4.09, 4.09, -26.5, -18.7, -13.3], "RPBE": [1.49, 1.49, 1.2, 4.1, 6.2], "log10_prefactor": 17.2}], "NH3*": [{"step": "NH3* → NH3(g)", "rev-vdW-DF2": [1.17, 1.17, 3.5, 5.5, 6.8], "r²SCAN+rVV10": [1.29, 1.29, 2.2, 4.3, 5.8], "optB88-vdW": [1.16, 1.16, 3.6, 5.5, 6.8], "RPBE": [0.64, 0.64, 9.1, 10.1, 10.7], "log10_prefactor": 15.7}, {"step": "NH3* → NH2* + H*", "values": "as above"}, {"step": "NH3* + NH* → 2 NH2*", "rev-vdW-DF2": [0.0, 1.07, 1.6, 3.3, 4.6], "r²SCAN+rVV10": [-0.02, 1.14, 0.9, 2.7, 4.0], "optB88-vdW": [-0.04, 1.04, 1.9, 3.6, 4.7], "RPBE": [0.02, 1.03, 2.0, 3.7, 4.8], "bonds_at_the_saddle": "N–H 1.27 Å, N–H 1.32 Å", "log10_prefactor": 12.7}], "CH2CHCH2*": [{"step": "CH2CHCH2* → CH2CHCH* + H*", "values": "as above"}]}, "the_precursor_alone": {"about": "One dose and purge of the precursor on the clean face at 400 °C, in rev-vdW-DF2's simulation.", "gases_given_off_less_taken_up_per_nm2": {"H2(g)": 10, "Rh(CH2CHCH2)3(g)": -1.4, "C2H2(g)": 0.43}, "left_on_each_nm2": {"C*": 12}, "one_of_its_routes": "Rh(CH2CHCH2)3(g) → Rh(s) + 15/2 H2(g) + 9 C*", "steps": [{"step": "Rh(CH2CHCH2)3(g) → Rh(CH2CHCH2)3*", "values": "as above"}, {"step": "Rh(CH2CHCH2)3* → Rh(CH2CHCH2)2* + CH2CHCH2*, with no saddle by assumption", "note": "Many starts of Rh(CH2CHCH2)3* fell apart as they relaxed on the learned potential PET-MAD, so the simulation lets it split and rejoin with no saddle, beside any path that has one. DFT didn't test that.", "reaction_energy_eV": {"rev-vdW-DF2": -0.74, "r²SCAN+rVV10": -0.87, "optB88-vdW": -0.69, "RPBE": -0.81}}, {"step": "Rh(CH2CHCH2)2* → Rh(CH2CHCH2)* + CH2CHCH2*", "rev-vdW-DF2": [-0.07, 0.28, 10.0, 10.5, 10.9], "r²SCAN+rVV10": [-0.03, 0.33, 9.5, 10.1, 10.5], "optB88-vdW": [-0.14, 0.23, 10.5, 11.0, 11.3], "RPBE": [-0.14, 0.25, 10.3, 10.8, 11.1], "bonds_at_the_saddle": "Rh–C 3.08 Å", "log10_prefactor": 13.0}, {"step": "Rh(CH2CHCH2)* → Rh* + CH2CHCH2*", "values": "as above"}, {"step": "CH2CHCH2* → CH2CHCH* + H*", "times": "3", "values": "as above"}, {"step": "CH2CHCH* → CH2CCH* + H*", "times": "3", "values": "as above"}, {"step": "CH2CCH* → CHCCH* + H*", "times": "3", "values": "as above"}, {"step": "CHCCH* → CHC* + CH*", "times": "3", "values": "as above"}, {"step": "CHC* → C2* + H*", "times": "3", "values": "as above"}, {"step": "C2* → 2 C*", "times": "3", "values": "as above"}, {"step": "CH* → C* + H*", "times": "3", "values": "as above"}, {"step": "2 H* → H2*, with no saddle by assumption", "times": "15/2", "values": "as above"}, {"step": "H2* → H2(g)", "times": "15/2", "values": "as above"}, {"step": "Rh* → Rh(s)", "values": "as above"}]}, "by_thermodynamics": {"about": "Each reactant's most favourable overall reaction by itself or with the film, whatever its rate, among the calculated solids and this network's gases, by rev-vdW-DF2's free energy at 300 °C.", "Rh(CH2CHCH2)3": {"reaction": "Rh(CH2CHCH2)3(g) → Rh(s) + 21/4 C(s) + 15/4 CH4(g)", "electronic energy, and free energy at 200, 300 and 400 °C with each gas at 1 bar, in eV": {"rev-vdW-DF2": [-5.27, -6.95, -7.27, -7.58], "r²SCAN+rVV10": [-5.4, -7.09, -7.41, -7.71], "optB88-vdW": [-5.31, -6.99, -7.31, -7.62], "RPBE": [-4.77, -6.46, -6.78, -7.08]}, "agreement": "The functionals agree on the sign at 300 °C, where they differ by up to 0.63 eV, or 9% of its mean size."}, "NH3": {"reaction": "NH3(g) → 3/2 H2(g) + 1/2 N2(g)", "electronic energy, and free energy at 200, 300 and 400 °C with each gas at 1 bar, in eV": {"rev-vdW-DF2": [0.84, -0.01, -0.12, -0.24], "r²SCAN+rVV10": [0.99, 0.14, 0.03, -0.09], "optB88-vdW": [0.77, -0.08, -0.19, -0.31], "RPBE": [0.8, -0.05, -0.16, -0.28]}, "agreement": "The functionals disagree on the sign at 300 °C, where they differ by up to 0.22 eV, or 176% of its mean size."}}, "decomposition_in_the_gas": {"method": "Single points in Gaussian bases in our DFT code, on PBE0-D3(BJ) structures, for the single steps that a search with the learned potential OrbMol-v2 found likeliest. Saddles have transition-state theory's rates, and bonds that break without one a ceiling, from rejoining at every collision. The rates are for 10 Pa of the vapour in 100 Pa of N2, and are forward ones alone, so less is lost where the products rejoin. Surfaces, chains and routes of several steps aren't counted, and can be far faster. Against 5 measured rates of silanes' and aluminium alkyls' eliminations at high pressure, the rates were off by a mean factor of 18.1 in ωB97M-V, 19.8 in PBE0-D3(BJ) and 86.0 in r²SCAN-D4. As free-energy barriers, in ωB97M-V, 8 differences between them of over 0.2 eV (0.68 on average) were 29% off, and 100% had the right sign. So ωB97M-V missed our pass mark (tenfold, with differences under 50% off and 85% right in sign). No transition metal's rate was checked, nor the slowing at low pressure. These rates aren't in the simulation.", "Rh(CH2CHCH2)3": {"fastest_at_400_°C": "Rh(CH2CHCH2)3 → Rh(CH2CHCH2)2 + CH2CHCH2", "doubts": ["Some of these results are doubtful; see the notes after them."], "log10 of a ceiling on the calculated channels' forward rate per second at 200, 300 and 400 °C": {"ωB97M-V": [-1.8, 1.6, 3.9], "PBE0-D3(BJ)": [-2.3, 1.6, 4.2], "r²SCAN-D4": [-3.0, 1.0, 3.7], "ωB97M(2)": [-7.4, -2.7, 0.6], "CCSD(T)": [-5.3, -1.0, 2.1]}, "notes_on_the_results": {"doubts": ["The total lacks Rh(CH2CHCH2)3 → RhH(CH2CHCH2)2 + CH2CCH2, which has no rate but may be faster.", "ωB97M-V's energy of Rh(CH2CHCH2)3 → Rh(CH2CHCH2)2 + CH2CHCH2 is 34 kJ/mol below CCSD(T)'s 261 (both electronic), so the main value is unsure.", "The energy of Rh(CH2CHCH2)3 → Rh(CH2CHCH2)2 + CH2CHCH2 by ωB97M(2) lies 51 kJ/mol outside the other functionals' 221 to 227 (all electronic). Either side may be wrong."]}}, "NH3": {"fastest_at_400_°C": "NH3 → NH2 + H", "log10 of a ceiling on the calculated channels' forward rate per second at 200, 300 and 400 °C": {"ωB97M-V": [-38.2, -29.6, -23.6], "PBE0-D3(BJ)": [-36.8, -28.6, -22.7], "r²SCAN-D4": [-36.3, -28.1, -22.3], "ωB97M(2)": [-38.4, -29.8, -23.8], "CCSD(T)": [-37.9, -29.4, -23.5]}}}}, "simulated_growth": {"about": "Simulated every 25 °C. Growth is the metal's atoms a nm² in the last cycle, and counts from 0.15. It's unlimited, as in chemical vapour deposition, if it's over 30 or if a dose of the precursor by itself still deposits over a quarter as much after 200 to 1,900 s of it, on the shared steps, which lack any traps or routes that this cycle's add. That deposit may then still be changing, by tenfold or more. What one reactant deposits otherwise is named at about that share, and etching is a net loss of the metal. Such rates assume an endless supply of gas. Self-limited growth needn't be saturated, since the cycle may clear the residues that stop a reactant by itself. A window is where growth is self-limited, the metal's share of the deposit is within 9 at.% of the film's, the precursor doesn't go on depositing with its residues, and no foreign solid is named. One is named only if it's favoured at the end of every dose (in unlimited growth, of the precursor's), among the elements and the incomplete set of compounds, nearly all binary, that were calculated. The face also has to hold over one atom a nm² of each of its foreign elements, even if only in whole ligands, so a solid may be favoured within a window too. Of several, the one that gains most for each of its atoms is named, though another may be more stable. All four functionals put every checked deposition from a halide, a carbonyl or RuO4 too far uphill, by about half of its enthalpy's mean size, so a lack of growth, or etching, may be false even where they agree.", "doubt": "As the precursor lands, a ligand already lets go of much of its hold on the metal, so its binding includes that, and its first barriers aren't those of the whole molecule. Whether a search finds such a form is partly chance, and can make similar precursors' binding differ by over 2 eV. The precursor's carbon has no sink in the model's main runs, so any that stays shuts the face, and limits the growth by assumption. A lack of deposition by the precursor alone, or a window's upper end, is therefore no sign that it's stable. In the other limit, if its carbon can also become graphite with no barrier, which may be too easy, the precursor alone first goes on depositing at 200 °C in rev-vdW-DF2. Only bare C atoms and chains become graphite, so any other fragments can jam the face, and delay that by over 100 K. Near or below the simulated amounts of C* and N*, DFT's layers rebuild the face or react, so their saturation is unsure, and a real face may go on reacting.", "rev-vdW-DF2": {"outcomes": {"50 to 425 °C": "no growth of Rh, with solid C favoured", "450 °C": "self-limited growth, with solid C favoured", "475 to 650 °C": "self-limited growth"}, "°C": [100, 150, 200, 250, 300, 350, 400], "Rh in a cycle": [0, 0, 0, 0, 0, 0.0053, 0.046], "Rh from the precursor alone, with no sink for its carbon": [0, 0, 0, 0, 0, 0, 0], "Rh from the precursor alone, if its residues can form solids, and its carbon graphite, with no barrier": [0, 0.0082, 0.92, 5.9, 56, 530, 3700], "C left in broken ligands by its first dose": [13, 13, 13, 13, 13, 12, 12], "at_400_°C_where_the_cycles_give_no_growth": {"left_on_each_nm2": {"C*": 12, "N*": 3.6}, "most_limiting_step": "C* + N* → CN*, in the dose and purge of NH3. Its barrier on the bare face is 2.21 eV. Made ten times faster both ways, it raises the growth a few cycles later from 0.046 to 0.45, the most of 29 tried that pile up no residue. Over the last 20 of 200 more cycles the mean growth is 0.45 with that haste, and 0.046 without."}}, "r²SCAN+rVV10": {"outcomes": {"50 to 425 °C": "no growth of Rh, with solid C favoured", "450 to 475 °C": "self-limited growth, with solid C favoured", "500 to 650 °C": "self-limited growth"}, "°C": [100, 150, 200, 250, 300, 350, 400], "Rh in a cycle": [0, 0, 0, 0, 0, 0, 0.031], "Rh from the precursor alone, with no sink for its carbon": [0, 0, 0, 0, 0, 0, 0], "Rh from the precursor alone, if its residues can form solids, and its carbon graphite, with no barrier": [0, 0.011, 0.67, 6.7, 66, 610, 4200], "C left in broken ligands by its first dose": [13, 13, 13, 13, 13, 13, 12], "at_400_°C_where_the_cycles_give_no_growth": {"left_on_each_nm2": {"C*": 12, "N*": 6.1}, "most_limiting_step": "C* + N* → CN*, in the dose and purge of NH3. Its barrier on the bare face is 2.33 eV. Made ten times faster both ways, it raises the growth a few cycles later from 0.031 to 0.3, the most of 27 tried that pile up no residue. Over the last 20 of 200 more cycles the mean growth is 0.3 with that haste, and 0.031 without."}}, "optB88-vdW": {"outcomes": {"50 to 425 °C": "no growth of Rh, with solid C favoured", "450 to 500 °C": "self-limited growth, with solid C favoured", "525 to 650 °C": "self-limited growth"}, "°C": [100, 150, 200, 250, 300, 350, 400], "Rh in a cycle": [0, 0, 0, 0, 0, 0, 0.028], "Rh from the precursor alone, with no sink for its carbon": [0, 0, 0, 0, 0, 0, 0], "Rh from the precursor alone, if its residues can form solids, and its carbon graphite, with no barrier": [0.012, 0.01, 0.73, 6.6, 64, 600, 4200], "C left in broken ligands by its first dose": [13, 13, 13, 13, 13, 12, 12], "at_400_°C_where_the_cycles_give_no_growth": {"left_on_each_nm2": {"C*": 12, "N*": 2.0}, "most_limiting_step": "C* + N* → CN*, in the dose and purge of NH3. Its barrier on the bare face is 2.18 eV. Made ten times faster both ways, it raises the growth a few cycles later from 0.028 to 0.26, the most of 33 tried that pile up no residue. Over the last 20 of 200 more cycles the mean growth is 0.26 with that haste, and 0.028 without."}}, "RPBE": {"outcomes": {"50 to 550 °C": "no growth of Rh, with solid C favoured", "575 to 650 °C": "self-limited growth"}, "°C": [100, 150, 200, 250, 300, 350, 400], "Rh in a cycle": [0, 0, 0, 0, 0, 0, 0], "Rh from the precursor alone, with no sink for its carbon": [0, 0, 0, 0, 0, 0, 0], "Rh from the precursor alone, if its residues can form solids, and its carbon graphite, with no barrier": [0, 0, 0.26, 3.8, 30, 360, 1900], "C left in broken ligands by its first dose": [10, 10, 10, 10, 9.2, 8.6, 8.2], "at_400_°C_where_the_cycles_give_no_growth": {"left_on_each_nm2": {"C*": 6.9, "N*": 0.85}, "most_limiting_step": "C* + N* → CN*, in the dose and purge of NH3. Its barrier on the bare face is 2.14 eV. Made ten times faster both ways, it raises the growth a few cycles later from 0.00054 to 0.0054, the most of 34 tried that pile up no residue. Over the last 20 of 200 more cycles the mean growth is 0.0054 with that haste, and 0.00054 without."}}, "rev-vdW-DF2, if every adsorbate crowds every other": {"50 to 650 °C": "no growth of Rh, with solid C favoured"}}, "one_simulated_cycle": {"about": "Cycle 9 of rev-vdW-DF2's simulation at 450 °C, on each nm². Only the largest amounts are given.", "doses": [{"dose": "Rh(CH2CHCH2)3", "gases_given_off_less_taken_up": {"H2(g)": 2.1, "N2(g)": 0.34, "Rh(CH2CHCH2)3(g)": -0.28}, "left_after_its_purge": {"C*": 12, "N*": 0.67}}, {"dose": "NH3", "gases_given_off_less_taken_up": {"H2(g)": 2600, "NH3(g)": -1700, "N2(g)": 870, "HCN(g)": 2.5}, "left_after_its_purge": {"C*": 9.5, "N*": 1.4}}]}, "simulated_window_up_to_400_°C": {"rev-vdW-DF2": "none", "r²SCAN+rVV10": "none", "optB88-vdW": "none", "RPBE": "none", "agreement": "No functional has one.", "rev-vdW-DF2, if every adsorbate crowds every other": "none"}}